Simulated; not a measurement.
{"formula": "Sr2TiO4", "space_group": "I4/mmm", "property": "relaxed structure and ground state", "method": {"name": "B3LYP", "program": "dft", "in_general": "The crystal is relaxed with density functional theory in a plane-wave PAW code, using B3LYP, a hybrid functional that was fitted to molecules, with a fifth of exact exchange, with spin. DFT starts from a learned potential's guess (PET-MAD or PET-OMat) where that lies near the starting structure, and from the starting structure too where the guess goes far. A few collinear magnetic orders are tried wherever a moment survives, and the relaxation keeps the starting symmetry unless such an order lowers it. All this is at 0 K, for perfectly ordered crystals, without zero-point energy, spin–orbit coupling, a Hubbard U or long-range dispersion forces. Here r²SCAN relaxes each crystal first and searches its magnetic orders. B3LYP then relaxes it again on a coarser k-mesh, and its energy is corrected to the usual mesh by the change that r²SCAN shows between the two. In HSE06, where we tested it, that leaves an error of about 2 meV per atom in an insulator, and up to 20 in a metal. Where both functionals give a crystal no moments and a gap of over 0.15 eV, and r²SCAN shows that the coarser mesh displaces its structure, that is corrected in the same way."}, "structure": {"cell": {"a": 3.914, "c": 12.663}, "sites": [["Sr", "4e", 0, 0, 0.3542], ["Ti", "2a", 0, 0, 0], ["O", "4c", 0, 0.5, 0], ["O", "4e", 0, 0, 0.1573]], "relaxed_in": "B3LYP", "starting_structure": "a measured one from the Crystallography Open Database", "before_relaxation": {"space_group": "I4/mmm", "cell": {"a": 3.884, "c": 12.6}, "sites": [["Sr", "4e", 0, 0, 0.355], ["Ti", "2a", 0, 0, 0], ["O", "4c", 0, 0.5, 0], ["O", "4e", 0, 0, 0.152]]}}, "values": {"volume_Å3_per_atom": 13.85, "density_g_per_cm3": 4.92, "band_gap_eV": 3.81, "least_direct_gap_eV": 4.01, "magnetic_order": "none"}, "measured": ["Measured at an unlisted temperature: a = 3.884 Å and c = 12.600 Å (Miwa et al., Journal of the European Ceramic Society, 2007; COD 1517788). The relaxed volume is 2.1% larger. In the measured cell, the relaxed fractional coordinates put every atom within 0.07 Å of its measured place."], "notes_on_the_results": {"notes": ["Relaxed Sr₂TiO₄: space group I4/mmm, 7 atoms in the primitive cell, 13.85 Å³ per atom, 4.92 g/cm³", "Neighbours: Sr has 9 O (1 at 2.49, 4 at 2.69 and 4 at 2.77 Å). Ti has 6 O (4 at 1.96 and 2 at 1.99 Å) [TiO₆ octahedron]. O1 has 2 Ti at 1.96 Å (180° apart) and 4 Sr at 2.69 Å. O2 has 1 Ti at 1.99 Å and 5 Sr (1 at 2.49 and 4 at 2.77 Å). The shortest Sr–Ti distance is 3.33 Å, Sr–Sr 3.69 Å and Ti–Ti 3.91 Å.", "Formation energy: −3.333 eV per atom, from fcc Sr (space group Fm-3m), hcp Ti (space group P6_3/mmc) and O₂ molecules.", "Magnetism: no moments.", "r²SCAN had relaxed the crystal to 13.59 Å³ per atom.", "Band gap (B3LYP): 3.81 eV, indirect, from the zone-boundary point k = (0.5, 0.5, 0) to Γ. The least direct gap is 4.01 eV, at Γ. On this structure r²SCAN's gap is 2.41 eV, and its least direct gap is 2.60 eV. Here k is in the reciprocal axes of the conventional cell."]}, "run_times": {"this_calculation": ["r²SCAN single point, 4 runs (7 atoms): from 3 s (400 k-points) to 8 s (100 k-points, spin-polarised) on 4 vCPUs (Intel Xeon), summing to 22 s.", "r²SCAN relaxation (7 atoms, 100 k-points, 5 steps): 25 s on 4 vCPUs (Intel Xeon).", "B3LYP relaxation (7 atoms, 75 k-points, 6 steps): 2.1 min on 16 vCPUs (Intel Xeon).", "r²SCAN single point with band energies, 2 runs (7 atoms, 100 k-points): 3 s (bands at 21 k-points) and 5 s (bands at 60 k-points) on 4 vCPUs (Intel Xeon).", "B3LYP single point with band energies (7 atoms, 147 k-points, bands at 4 k-points): 79 s on 16 vCPUs (Intel Xeon).", "Together these used 59 vCPU-minutes."]}}